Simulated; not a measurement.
{"fragment": "(CH3)3CNH2", "formula": "C4H11N", "face": "Ir(111)", "about": "Part of a network of reactions for the thermal atomic layer deposition of Ir on itself. The slab was cut from the crystal at rev-vdW-DF2's lattice (a = 3.859 Å), and is 11.1 Å thick, with its lowest 67% of atoms held. In rev-vdW-DF2's tests of this slab with Cl, CO and an adatom, a finer k-mesh than the energies' moved an energy of adsorption by up to 0.02 eV (1.0%), a wider cell (where the site was the same) by 0.05 eV (2.3%), and more held layers by 0.06 eV (2.9%), where the percentages are of those energies' mean size.", "method": "Plane-wave PAW DFT. rev-vdW-DF2 made the structures and vibrations, from starts that learned potentials proposed, and r²SCAN+rVV10, optB88-vdW and RPBE are single points on those structures. optB88-vdW is close kin to rev-vdW-DF2, so their agreement shows little, and RPBE has no dispersion, so it binds large fragments too weakly. A star marks what is adsorbed. Each fragment is alone in its cell on a clean face, where a film that grows is crowded and rough. Energies are electronic, with no zero-point energy unless they say so. The slab is Ir96, with its lowest 64 atoms held, in a cell of 1.03 nm² by 30 Å, with a dipole correction. Its k-mesh is 2×2 shifted for structures and 3×3 shifted for energies, which are extrapolated from a Gaussian smearing of 0.2 eV. Each energy had a search for lower electronic states. rev-vdW-DF2's also tested for a magnet, and the other methods have spin only where it found one. Free molecules and solids were relaxed in rev-vdW-DF2 too, in cells and meshes of their own, and each method has one cutoff for them and the slab. Atoms count as bonded within 1.22 times the sum of their covalent radii plus 0.1 Å, and hollows of different stacking aren't told apart. Wavenumbers are with the slab held still, so by the reduced mass the stretch of a bond to one of its atoms is too low, by up to about half where that atom is much the lighter.", "search": "The learned potential PET-MAD relaxed 112 starts, which were made by docking it at random sites. It then tried 96 changes to the lowest. Another learned potential relaxed 144 more starts. DFT relaxed 2 of the proposed structures.", "known_errors": ["Against 9 binding energies of H, O and small molecules on Ru, Rh and Ir, derived from measurements, the mean absolute error was 0.33 eV (29% of the mean size) in rev-vdW-DF2, 0.49 (43%) in r²SCAN+rVV10, 0.33 (29%) in optB88-vdW and 0.29 (25%) in RPBE. In rev-vdW-DF2, all of them were too strong. RPBE's error is mostly that of NH₃ and two alkanes, which it binds too weakly or not at all. In rev-vdW-DF2, 7 differences between them of over 0.2 eV (0.61 on average) were 25% off, and 100% had the right sign. So rev-vdW-DF2 missed our pass mark (0.2 eV and 25%, with differences under 50% off and 85% right in sign). Trends between faces are barely tested. No measured case had a halogen, a precursor or a large ligand, or was on Mo or a compound.", "A random 75 early fragments were searched again, about three times as hard and from another seed. In rev-vdW-DF2 that found a state over 0.1 eV lower (3% of a mean formation energy) in 6 of them, by at most 0.8 eV. The larger ones among them had had about 50 to 65 starts on PET-MAD, where later ones have 112."], "adsorption_energy_eV": {"reaction": "(CH3)3CNH2(g) → (CH3)3CNH2*", "rev-vdW-DF2": -1.57, "r²SCAN+rVV10": -1.83, "optB88-vdW": -1.62, "RPBE": -0.43, "range": "1.40 eV, 103% of their mean size (0.26 eV without RPBE)", "signs": "agree"}, "formation_energy_eV": {"reaction": "4 CH4(g) + NH3(g) → (CH3)3CNH2* + 4 H2(g)", "rev-vdW-DF2": 1.03, "r²SCAN+rVV10": 1.1, "optB88-vdW": 0.98, "RPBE": 2.9, "range": "1.92 eV, 128% of their mean size (0.12 eV without RPBE)", "signs": "agree"}, "desorption": {"about": "Whole, by detailed balance with an ideal gas, assuming that every collision sticks with no barrier, on 15 sites a nm². It may react sooner. The adsorbate's atoms vibrate harmonically on a rigid slab, with imaginary modes and those under 50 cm⁻¹ raised to that, which understates the entropy of what is loosely bound.", "°C": [200, 300, 400], "rev-vdW-DF2_zero_point_change_on_adsorbing_eV": 0.05, "free_energy_of_adsorption_at_10_Pa_eV": {"rev-vdW-DF2": [-0.22, 0.05, 0.32], "r²SCAN+rVV10": [-0.48, -0.21, 0.06], "optB88-vdW": [-0.26, 0.01, 0.27]}, "log10_rate_constant_per_s": {"rev-vdW-DF2": [1.7, 4.4, 6.3], "r²SCAN+rVV10": [-1.1, 2.1, 4.4], "optB88-vdW": [1.2, 4.0, 6.0], "range": [2.8, 2.3, 1.9]}, "unbound_at_this_structure_or_too_weakly_bound_for_a_rate_in": ["RPBE"]}, "in_rev-vdW-DF2": {"bonded": "N to 1 Ir", "bonds_to_the_slab_Å": {"N14–Ir(s)": [2.18]}, "own_bonds_Å": {"C1–C5": 1.52, "C5–C6": 1.52, "C5–C10": 1.54, "C5–N14": 1.51}, "bader_charge_e": 0.22, "bader_charges_e": {"C1": 0.01, "C5": 0.3, "C6": 0.01, "C10": 0.02, "N14": -0.93}, "work_function_eV": {"clean": 5.75, "with_it": 4.33}, "d_band_centre_of_the_bonded_atoms_when_clean_eV": -2.13, "largest_move_of_a_slab_atom_Å": 0.12, "wavenumbers_cm-1": "59 64 67 120 145 208 229 273 283 327 364 401 436 551 654 733 850 906 919 927 987 1006 1110 1112 1163 1239 1300 1347 1347 1376 1395 1408 1412 1431 1446 1454 1548 2846 2850 2937 2965 2968 3003 3012 3013 3022 3270 3331", "structure_Å": "C1 0.00 0.00 3.33; H2 0.61 -0.28 4.20; H3 0.55 -0.32 2.43; H4 -0.09 1.10 3.30; C5 -1.36 -0.67 3.41; C6 -1.24 -2.19 3.34; H7 -2.23 -2.68 3.32; H8 -0.68 -2.56 4.21; H9 -0.70 -2.51 2.43; C10 -2.08 -0.26 4.71; H11 -1.50 -0.59 5.58; H12 -3.08 -0.72 4.77; H13 -2.19 0.83 4.77; N14 -2.24 -0.18 2.28; H15 -3.18 -0.60 2.40; H16 -2.38 0.83 2.40; Ir(s) -1.99 -0.32 0.12"}, "run_times": ["a search for a fragment's poses with the learned potential PET-MAD (112 atoms): 817 s on 16 vCPUs (AMD EPYC).", "relaxations with a learned potential, and not DFT (112 atoms): 26 s on one shared H100.", "rev-vdW-DF2 relaxation of a slab, 3 runs (96 to 112 atoms): 58 to 326 s each on 16 vCPUs (AMD EPYC).", "rev-vdW-DF2 single point on a slab, with a search for lower electronic states, 3 runs (96 to 112 atoms): 37 to 760 s each on 16 vCPUs (AMD EPYC).", "r²SCAN+rVV10 single point on a slab, with a search for lower electronic states, 2 runs (96 to 112 atoms): 276 to 339 s each on 16 vCPUs (AMD EPYC).", "optB88-vdW single point on a slab, with a search for lower electronic states, 2 runs (96 to 112 atoms): 70 to 106 s each on 16 vCPUs (AMD EPYC).", "RPBE single point on a slab, with a search for lower electronic states, 2 runs (96 to 112 atoms): 52 to 107 s each on 16 vCPUs (AMD EPYC).", "rev-vdW-DF2 force constants of an adsorbate by finite differences in the DFT code, 3 runs (112 atoms): 807 to 1,375 s each on 16 vCPUs (AMD EPYC)."]}